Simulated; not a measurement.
{"formula": "MoPt2", "space_group": "Immm", "property": "vacancy", "of": {"defect": "Mo vacancy", "charge": 0}, "method": {"name": "r²SCAN supercell, relaxed in a fixed cell", "program": "dft", "known_error": "In 25 pure metals the vacancy's energy was 0.3 eV from the measured one on average and up to 1.1 eV off; no alloy or metallic compound was checked, and of magnetic compounds only two oxides, whose O vacancies were 0.3 and 0.9 eV too high."}, "notes": ["It is in a supercell of 48 atoms that repeats every 9.6 Å.", "In the compound the chemical potential of Mo is at most its element's, and wherever it is lower, the vacancy costs less by as much.", "The values leave out spin–orbit coupling."], "caution": "Some of these results are doubtful; see the notes after them.", "values": {"formation_energy_with_its_atom_put_in_its_element_eV": 2.41, "the_same_with_no_atom_moved_eV": 2.51, "element_as": "bcc Mo (space group Im-3m)", "change_of_net_moment_muB": null}, "structure": {"cell": {"a": 2.761, "b": 3.952, "c": 8.308}, "sites": [["Mo", "2a", 0, 0, 0], ["Pt", "4i", 0, 0, 0.3367]], "relaxed_in": "r²SCAN", "starting_structure": "a calculated one from the Materials Project"}, "ground_state": {"method": "r²SCAN", "program": "dft", "energy_above_hull_meV_per_atom": 0, "magnetic_order": "none"}, "notes_on_the_results": {"notes": ["Relaxing moves the nearest atoms: 2 Mo by 0.04 Å inwards on average; 10 Pt by under 0.01 Å on average.", "A learned potential (PET-OMat) gave DFT its first guess. It finds the crystal itself ready to distort, which may be its own error, so it didn't look for other minima, and one may be lower.", "It came out with a moment of 0.5 μB, which isn't settled, since r²SCAN gives false moments to some non-magnetic metals."]}, "run_times": {"this_property": ["The learned potential PET-OMat, relaxations of a supercell with a vacancy (47 atoms, 1 defect position): 21 s on 16 vCPUs (AMD EPYC).", "r²SCAN relaxation in a fixed cell, 3 runs (3×3×3 k-mesh): from 30 s (48 atoms, 6 steps) to 57 s (47 atoms, spin-polarised, 3 steps) on 16 vCPUs, summing to 2.1 min.", "r²SCAN single point, 5 runs: from 38 s (47 atoms, 3×3×3 k-mesh, spin-polarised) to 2.6 min (47 atoms, 6×6×6 k-mesh, spin-polarised) on 16 vCPUs, summing to 6.5 min.", "r²SCAN single point, 2 runs (3 atoms): 4 s (432 k-points) and 11 s (3,456 k-points) on 4 vCPUs (AMD EPYC).", "Together these used 2.4 vCPU-hours.", "Its runs, timed or not, include those on the perfect crystal, but not any shared ones behind its element's energy."]}}